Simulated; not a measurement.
{"formula": "Ca4Se3Cl2", "space_group": "C2/m", "property": "effective masses", "method": {"name": "r²SCAN+rVV10 without spin–orbit coupling or phonons, as the bare bands' conductivity masses, averaged over each edge's carriers at 300 K", "program": "The DFT code and BoltzTraP2 26.3.1", "known_error": "In our tests against HSE06 with spin–orbit coupling, r²SCAN's mean masses were 8% off for the electrons of 12 semiconductors and 13% off for the holes of nine, which were mostly too light."}, "notes": ["A carrier's mass is the harmonic mean over directions.", "The distance to the next band is the least at one k-point, among the states within 0.1 eV of the edge.", "Coordinates of k are in the reciprocal axes of the conventional cell.", "The remaining notes are on the crystal's structure and ground state.", "The gap in r²SCAN+rVV10 is typically 20 to 30% too narrow, by our tests."], "values": {"electron_mass_mₑ": 0.6, "electron_masses_by_direction_mₑ": {"along b": 0.32, "at 7° from a": 0.6, "at 7° from the normal to the ab plane": 4.5}, "electron_density_of_states_mass_mₑ": 0.88, "effective_density_of_conduction_states_at_300_K_per_cm3": 2.1e+19, "conduction_bottom_at": "zone-boundary point k = (1, 0, 0)", "distance_to_the_next_conduction_band_eV": 0.84, "hole_mass_mₑ": 1.1, "hole_masses_by_direction_mₑ": {"along b": 0.54, "along a": 1.2, "normal to the ab plane": 24}, "hole_density_of_states_mass_mₑ": 1.8, "effective_density_of_valence_states_at_300_K_per_cm3": 6.2e+19, "valence_top_at": "Γ", "distance_to_the_next_valence_band_eV": 0.0}, "structure": {"cell": {"a": 13.871, "b": 4.14, "c": 10.361, "beta": 123.34}, "sites": [["Ca", "4i", 0.2214, 0, 0.2991], ["Ca", "4i", 0.4021, 0, 0.1023], ["Se", "2a", 0, 0, 0], ["Se", "4i", 0.1865, 0, 0.7928], ["Cl", "4i", 0.3757, 0, 0.6192]], "relaxed_in": "r²SCAN+rVV10", "starting_structure": "a calculated one, made by putting other elements into a structure from the Materials Project or the Crystallography Open Database and relaxing it with the learned potential PET-OMat"}, "ground_state": {"method": "r²SCAN+rVV10", "program": "dft", "energy_above_hull_meV_per_atom": 52, "magnetic_order": "none"}, "run_times": {"this_property": ["r²SCAN+rVV10 single point with band energies, 6 runs (9 atoms, 48 k-points): from 5 s (bands at 58 k-points) to 16 s (bands at 253 k-points) on 16 vCPUs (Intel Xeon), summing to 59 s.", "BoltzTraP2, band interpolation and Boltzmann transport (9 atoms, 4 bands, 676 irreducible k-points): 28 s on 4 vCPUs (Intel Xeon).", "Together these used 18 vCPU-minutes."]}}